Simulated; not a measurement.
{"formula": "Mg2Pd4Sn3", "space_group": "C2/m", "property": "plasma frequency and Fermi velocity", "method": {"name": "r²SCAN", "program": "The DFT code and BoltzTraP2 26.3.1", "known_error": "In our tests on 28 metals, its plasma frequencies missed the measured ones by 13% in the median and were mostly too high, most of all in the magnets Fe and FeSn, at 1.7 and 2.6 times the measured."}, "notes": ["BoltzTraP2 interpolated the bands from 891 irreducible k-points. The sums over the Fermi surface are at 300 K, without spin–orbit coupling. The plasma frequency is Drude's, unscreened. All electrons are taken to have one mean free path λ, which isn't calculated. Correlations that make electrons heavier are left out."], "values": {"plasma_frequency_eV": 5.4, "rms_fermi_velocity_1e5_m_per_s": 7.89, "resistivity_times_mean_free_path_1e-16_ohm_m2": 13.8, "lowest_plasma_frequency_eV": 5.37, "highest_plasma_frequency_eV": 5.44, "resistivity_times_mean_free_path_along_best_axis_1e-16_ohm_m2": 13.5, "resistivity_times_mean_free_path_along_worst_axis_1e-16_ohm_m2": 14.1}, "structure": {"cell": {"a": 7.924, "b": 4.556, "c": 9.528, "beta": 105.62}, "sites": [["Mg", "4i", 0.4008, 0, 0.1998], ["Pd", "4i", 0.1011, 0, 0.3023], ["Pd", "4i", 0.2957, 0, 0.8918], ["Sn", "2a", 0, 0, 0], ["Sn", "4i", 0.1988, 0, 0.5969]], "relaxed_in": "r²SCAN", "starting_structure": "a calculated one from the Alexandria database"}, "ground_state": {"method": "r²SCAN", "program": "dft", "energy_above_hull_meV_per_atom": 22, "magnetic_order": "none"}, "notes_on_the_results": {"notes": ["The plasma frequency is 5.44 eV at 8° from a, 5.40 at 8° from the normal to the ab plane and 5.37 along b, with a root mean square of 5.40. On their own k-mesh, these sums have 0.33 states per eV and atom at the Fermi level.", "The resistivity times λ is 13.5 × 10⁻¹⁶ Ω m² at 6° from a, 13.8 along b and 14.1 at 6° from the normal to the ab plane, with a harmonic mean of 13.8.", "The remaining notes are on the crystal's structure and ground state.", "The crystal's structure is within 0.1 Å of space group R-3m."]}, "run_times": {"this_property": ["r²SCAN single point with band energies, 5 runs (9 atoms, 288 k-points): from 11 s (bands at 141 k-points) to 24 s (bands at 891 k-points) on 16 vCPUs (AMD EPYC), summing to 92 s.", "BoltzTraP2, band interpolation and Boltzmann transport, 3 runs (9 atoms, 7 bands): from 11 s (141 irreducible k-points) to 22 s (891 irreducible k-points) on 4 vCPUs (Intel Xeon), summing to 45 s.", "Together these used 28 vCPU-minutes."]}}